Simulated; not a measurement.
{"formula": "AgGaSe2", "space_group": "I-42d", "property": "the gap and the moments in a hybrid functional", "method": {"name": "a hybrid functional, starting from the crystal as relaxed in r²SCAN", "program": "dft", "settings": {"hybrid": "B3LYP"}, "run_in": "B3LYP", "as_run": ["The DFT code calculated the crystal as relaxed in r²SCAN, with no atom moved, in B3LYP, which has 20% exact exchange at every range, with parameters fitted to molecules."], "in_general": "Bands and any moments are made self-consistent in the hybrid from the ground state's magnetic order, with atoms held and without spin–orbit coupling. The less a crystal screens, the more exact exchange it needs. In our tests against 125 nonmagnetic solids' measured gaps, HSE06 was mostly nearer where PBE0 gave under 5 eV, which averaged 0.5 too wide. PBE0 was nearer above. Beyond 6.5 eV both fell short. The DFT code gives the levels and the moments, and our own scripts find the band edges among them."}, "notes": ["The DFT code calculated the crystal as relaxed in r²SCAN, with no atom moved, in B3LYP, which has 20% exact exchange at every range, with parameters fitted to molecules."], "structure": {"cell": {"a": 6.016, "c": 10.995}, "sites": [["Ag", "4a", 0, 0, 0], ["Ga", "4b", 0, 0, 0.5], ["Se", "8d", 0.2823, 0.25, 0.125]], "relaxed_in": "r²SCAN", "starting_structure": "a measured one from the Crystallography Open Database"}, "values": {"band_gap_by_B3LYP_in_eV": 1.6}, "notes_on_the_results": {"notes": ["Band gap (B3LYP): 1.60 eV, direct, at Γ. r²SCAN's own gap is 0.84 eV, and direct."]}, "run_times": {"this_calculation": ["B3LYP single point (8 atoms, 75 k-points): 49 s on 16 vCPUs (Intel Xeon).", "B3LYP single point with band energies (8 atoms, 75 k-points, bands at 3 k-points): 49 s on 16 vCPUs (AMD EPYC).", "Together these used 26 vCPU-minutes."]}}